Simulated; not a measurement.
{"material": "amorphous HfAl₂O₅", "defect": "Co in place of Al", "method": "These results are calculated by density functional theory, in the hybrid HSE06 unless a key names another functional. The film is modelled by 6 periodic cells, with no surface, which were chosen from 8 for a low energy and a wide gap. First the learned potential PET-MAD-S 1.6 quenched them from the melt at about 70 K/ps, with springs to keep hot anions from pairing. r²SCAN then aged each by keeping whichever of over 100 local disturbances lowered it, and r²SCAN+rVV10 relaxed it to zero stress. Plain r²SCAN then relaxed its atoms once more. Each site is a random Al atom of a cell. The film only relaxes about the defect, and isn't melted or annealed with it, so an impurity that was there during growth may be bonded otherwise. Our plane-wave PAW DFT code relaxed each charge at fixed volume and spin, first in r²SCAN (500 eV) from distorted starts and from the neighbouring charges' structures, and then in HSE06 (450 eV) from the best of those, at the k-point (¼, ¼, ¼), with Γ too for the band edges. Spin–orbit coupling and zero-point motion are left out. Charged cells have Kumagai and Oba's correction, and vertical levels that of Gake et al., both in our own code, with the film's dielectric constants from perturbation theory in r²SCAN, at Γ in one to three of its cells.", "known_error": "In our tests, mostly on vacancies, H and main-group guests in oxides and nitrides, a site's thermodynamic level in HSE06 moved by 0.05 eV in VASP at the same structures (root mean square), by 0.2 in a cell four times as large, and by 0.2 with 60% more starts, which moved a mean of six sites by 0.1. Most hardly moved, and a few by 1 eV or more. Those starts moved HSE06's vertical levels by 0.4 eV, and formation energies in both HSE06 and r²SCAN by 0.2, apart from two sites in Si₃N₄. Where we compared them, HSE06's gaps of such cells lay from about 1.5 eV under measured ones (SiO₂ and AlN) to about 1 over (Nb₂O₅), so whether a level near an edge is in a real film's gap isn't settled.", "check_against_measurements": "In HSE06, eleven vertical levels in amorphous oxides were 0.9 eV from measured absorption, photoemission and detrapping energies (root mean square), which misses our bar of 0.6, though an absorption also has the attraction that these leave out. The error in a change was 1.2 eV, against 2.1 for predicting none. HSE06's thermodynamic levels in two silicate glasses failed against redox potentials in melts: under 80% of pairs were in order, and changes were worse than predicting none. A melt compensates each charge and these cells don't, and the errors follow the defect's charge, by about 1 eV for each unit.", "definitions": "A level is the Fermi level at which two relaxed charges are equal in energy, whatever barrier lies between them. A vertical level keeps the atoms of its first charge, and has no attraction between electron and hole. Each method's edges are its own highest filled and lowest empty levels of the same cell with nothing added. They can be tail states, and they and the film's own traps can lie on the miscoordinated atoms that a fast quench leaves. U is the level at which a charge gains an electron less that at which it loses one. It is given only at sites where every carrier is on or beside the defect, and the spin on the Co changes in both steps with no bond between anions made or broken, so its mean needn't be the difference of the mean levels. A carrier counts as spread if under about half of it lies in a sphere of 15 atoms' volume. So small a cell can't hold a shallow, hydrogen-like state. A state with no unpaired electron is spin-restricted. Each method has its own state of each charge, which is the lowest that it found, except that one with a spread carrier has to be 0.7 eV lower to count, and one with a carrier trapped elsewhere 0.5 eV. Charges that weren't tried can be lower, as the film itself can trap further carriers. A bond is any contact within 0.45 Å of the covalent radii's sum that no third atom bridges at over 80°. Formation energies have the Fermi level at the method's own valence edge, and exchange atoms with fcc Co and fcc Al. They leave out what the glass itself gained, where undoing the defect shows a gain. If the Co held all the change, its formal valence would be the charge plus 3. An atom's spin or share is that in its Voronoi cell.", "charges_tried": ["+1", "0", "−1", "−2"], "site": "6 of 6", "place_angstrom": [8.97, 5.98, 2.09], "bonds_of_the_Al_that_was_there_in_r2scan": "O at 1.79, O at 1.79, O at 1.85, O at 1.94, O at 1.96 Å", "the_host_cells_atoms_by_number_of_bonds_in_r2scan": {"Al": {"4": 12, "5": 16}, "Hf": {"5": 1, "6": 6, "7": 6, "8": 1}, "O": {"2": 1, "3": 59, "4": 10}}, "structure_before_relaxing_made_from_the_r2scan_host": {"lattice_angstrom": [[10.791, 0.1, -0.042], [0.098, 10.955, 0.252], [-0.041, 0.252, 10.757]], "positions_angstrom": {"Al1": [6.26, 1.24, 0.0], "Al2": [2.2, 8.17, 2.0], "Al3": [8.25, 2.68, 8.55], "Al4": [1.73, 4.39, 8.65], "Al5": [5.03, 7.85, 1.93], "Al6": [6.22, 3.87, 6.17], "Al7": [8.32, 8.06, 10.44], "Al8": [5.21, 2.36, 2.54], "Al9": [2.79, 6.66, 9.93], "Al10": [5.79, 10.55, 2.61], "Al11": [7.37, 8.32, 4.0], "Al12": [9.44, 3.88, 0.47], "Al13": [7.8, 1.38, 5.52], "Al14": [10.79, 7.15, 8.44], "Al15": [3.87, 10.4, 11.01], "Al16": [1.21, 5.73, 1.28], "Al17": [8.58, 11.52, 2.58], "Al18": [5.78, 8.23, 9.68], "Al19": [8.44, 5.61, 4.8], "Al20": [10.71, 4.69, 6.47], "Al21": [3.26, 4.06, 3.18], "Al22": [4.01, 8.1, 4.74], "Al23": [6.09, 8.08, 6.47], "Al24": [4.8, 5.66, 8.22], "Al25": [1.66, 9.48, 9.8], "Al26": [0.92, 7.46, 5.62], "Al27": [5.47, 5.59, 3.84], "Hf28": [10.23, 8.89, 2.64], "Hf29": [9.37, 9.44, 5.95], "Hf30": [7.17, 10.64, 8.34], "Hf31": [10.33, 0.57, 7.71], "Hf32": [10.05, 2.88, 3.55], "Hf33": [2.32, 0.38, 2.7], "Hf34": [3.43, 1.25, 8.37], "Hf35": [2.83, 5.14, 5.9], "Hf36": [5.97, 4.76, 0.58], "Hf37": [10.67, 1.09, 0.13], "Hf38": [4.91, 0.54, 5.57], "Hf39": [1.71, 1.91, 5.59], "Hf40": [2.41, 3.09, 0.57], "Hf41": [7.77, 5.65, 8.47], "O42": [0.86, 5.72, 5.5], "O43": [2.72, 6.77, 0.94], "O44": [7.21, 1.45, 9.35], "O45": [5.57, 7.2, 4.8], "O46": [9.09, 5.53, 6.43], "O47": [10.81, 8.14, 6.98], "O48": [5.6, 0.9, 3.52], "O49": [2.68, 7.49, 5.71], "O50": [5.9, 4.79, 9.34], "O51": [7.29, 10.73, 6.12], "O52": [8.58, 4.13, 9.64], "O53": [1.34, 9.62, 2.91], "O54": [8.56, 1.6, 7.09], "O55": [5.67, 6.25, 2.12], "O56": [6.11, 2.66, 1.03], "O57": [10.48, 11.08, 5.95], "O58": [9.45, 4.78, 3.56], "O59": [13.15, 9.38, 0.61], "O60": [-0.23, 8.3, 4.61], "O61": [5.24, 0.49, 7.6], "O62": [3.12, 10.33, 9.27], "O63": [6.23, 6.52, 7.42], "O64": [3.43, 2.3, 2.33], "O65": [1.74, 5.21, 10.32], "O66": [4.63, 0.95, 10.21], "O67": [6.18, 8.89, 2.85], "O68": [10.48, 3.11, 5.49], "O69": [4.88, 9.38, 5.66], "O70": [2.99, 0.43, 4.6], "O71": [7.94, 4.74, 1.31], "O72": [0.72, 7.22, 2.28], "O73": [6.04, 8.93, 8.05], "O74": [3.65, 8.19, 3.02], "O75": [0.9, 1.64, 3.52], "O76": [6.84, 4.92, 4.86], "O77": [8.54, 1.55, 3.9], "O78": [2.66, 2.94, 9.29], "O79": [6.27, 2.23, 5.59], "O80": [9.27, 2.2, 1.54], "O81": [0.21, 5.32, 8.19], "O82": [8.55, 9.76, 3.69], "O83": [9.18, 7.19, 9.13], "O84": [7.08, 11.22, 1.61], "O85": [5.12, 3.91, 3.25], "O86": [10.29, 5.37, 1.04], "O87": [3.62, 1.88, 6.47], "O88": [7.38, 3.86, 7.48], "O89": [9.89, 10.69, 1.68], "O90": [5.02, 8.71, 0.38], "O91": [1.57, 3.71, 6.96], "O92": [3.66, 5.63, 4.08], "O93": [1.4, 7.78, 9.37], "O94": [8.26, 6.88, 3.54], "O95": [2.59, 3.49, 4.71], "O96": [9.1, 9.95, 7.92], "O97": [0.3, 10.55, 9.79], "O98": [7.71, 8.2, 5.74], "O99": [4.42, 7.06, 9.39], "O100": [9.05, 7.74, 1.29], "O101": [0.27, 3.23, 10.95], "O102": [1.8, 1.01, 0.75], "O103": [1.81, 4.34, 2.19], "O104": [6.94, 6.92, 10.24], "O105": [2.96, 5.63, 8.12], "O106": [7.37, 9.47, 10.03], "O107": [9.83, 1.94, 9.12], "O108": [1.49, 0.99, 7.46], "O109": [4.17, 10.64, 2.01], "O110": [4.07, 4.28, 0.65], "O111": [4.7, 4.6, 6.67], "Co112": [8.97, 5.98, 2.09]}}, "gap_in_hse06_ev": 5.51, "gap_in_r2scan_ev": 4.44, "levels": [{"charges": "+1/0", "above_valence_edge_in_hse06_ev": 0.42, "below_conduction_edge_in_hse06_ev": 5.09, "above_valence_edge_in_r2scan_ev": 0.31}, {"charges": "0/−1", "above_valence_edge_in_hse06_ev": 2.18, "below_conduction_edge_in_hse06_ev": 3.33, "above_valence_edge_in_r2scan_ev": 1.74}, {"charges": "−1/−2", "above_valence_edge_in_hse06_ev": 5.33, "below_conduction_edge_in_hse06_ev": 0.18, "above_valence_edge_in_r2scan_ev": 4.14}], "vertical_levels": [{"from_charge": "+1", "to_charge": "0", "above_valence_edge_in_hse06_ev": 1.64, "below_conduction_edge_in_hse06_ev": 3.87}, {"from_charge": "0", "to_charge": "−1", "above_valence_edge_in_hse06_ev": 3.45, "below_conduction_edge_in_hse06_ev": 2.06}, {"from_charge": "−1", "to_charge": "0", "above_valence_edge_in_hse06_ev": 0.95, "below_conduction_edge_in_hse06_ev": 4.56}, {"from_charge": "−2", "to_charge": "−1", "above_valence_edge_in_hse06_ev": 3.27, "below_conduction_edge_in_hse06_ev": 2.24}], "u_by_charge_in_hse06_ev": {"0": 1.76, "−1": 3.15}, "states_in_hse06": [{"charge": "+1", "unpaired_electrons": 3, "carriers": "on or beside the defect", "lowest_of_the_charges_tried_at_fermi_levels": "below 0.42 eV", "formation_energy_in_r2scan_ev": 5.2, "correction_included_in_hse06_ev": 0.22, "bonds_of_the_added_Co": "O at 1.77, O at 1.81, O at 1.84, O at 1.92, O at 1.93 Å", "atoms_with_most_spin": [{"atom": "Co112", "spin": 2.41}, {"atom": "O71", "spin": 0.5, "from_the_added_atom_angstrom": 1.8, "bonds": "Co at 1.77, Al at 1.99, Hf at 2.22 Å"}], "other_minima": [{"uncorrected_energy_over_this_in_hse06_ev": 0.04, "unpaired_electrons": 5}, {"uncorrected_energy_over_this_in_hse06_ev": 0.12, "unpaired_electrons": 1}], "unpaired_electrons_tried_in_either_method": [1, 3, 5], "starts": {"HSE06": 3, "r²SCAN": 16}, "largest_force_ev_per_angstrom": 0.015}, {"charge": "0", "unpaired_electrons": 4, "carriers": "on or beside the defect", "lowest_of_the_charges_tried_at_fermi_levels": "above 0.42 eV and below 2.18 eV", "formation_energy_in_r2scan_ev": 5.5, "bonds_of_the_added_Co": "O at 1.79, O at 1.91, O at 1.93, O at 2.04, O at 2.06 Å", "atoms_with_most_spin": [{"atom": "Co112", "spin": 3.17}, {"atom": "O71", "spin": 0.32, "from_the_added_atom_angstrom": 1.8, "bonds": "Co at 1.79, Al at 1.95, Hf at 2.14 Å"}, {"atom": "O86", "spin": 0.14, "from_the_added_atom_angstrom": 1.9, "bonds": "Al at 1.78, Al at 1.78, Co at 1.91 Å"}, {"atom": "O94", "spin": 0.1, "from_the_added_atom_angstrom": 1.9, "bonds": "Al at 1.75, Al at 1.80, Co at 1.93 Å"}], "other_minima": [{"uncorrected_energy_over_this_in_hse06_ev": 0.24, "unpaired_electrons": 2}, {"uncorrected_energy_over_this_in_hse06_ev": 0.58, "unpaired_electrons": 0}], "unpaired_electrons_tried_in_either_method": [0, 2, 4], "starts": {"HSE06": 3, "r²SCAN": 13}, "largest_force_ev_per_angstrom": 0.042}, {"charge": "−1", "unpaired_electrons": 3, "carriers": "on or beside the defect", "lowest_of_the_charges_tried_at_fermi_levels": "above 2.18 eV and below 5.33 eV", "formation_energy_in_r2scan_ev": 7.24, "correction_included_in_hse06_ev": 0.06, "bonds_of_the_added_Co": "O at 1.95, O at 1.97, O at 2.00, O at 2.08, O at 2.22 Å", "atoms_with_most_spin": [{"atom": "Co112", "spin": 2.72}], "other_minima": [{"uncorrected_energy_over_this_in_hse06_ev": 0.72, "unpaired_electrons": 1}], "unpaired_electrons_tried_in_either_method": [1, 3], "starts": {"HSE06": 2, "r²SCAN": 14}, "largest_force_ev_per_angstrom": 0.011, "relaxed_positions_of_atoms_that_moved_over_0.15_angstrom": {"Al21": [3.31, 4.14, 3.02], "O71": [7.88, 4.54, 1.2], "O86": [10.27, 5.41, 0.83], "O94": [8.33, 6.98, 3.67], "O100": [9.09, 7.99, 1.19], "O110": [4.0, 4.33, 1.02], "Co112": [8.87, 6.08, 2.01]}}, {"charge": "−2", "unpaired_electrons": 2, "carriers": "on or beside the defect", "lowest_of_the_charges_tried_at_fermi_levels": "above 5.33 eV", "formation_energy_in_r2scan_ev": 11.38, "correction_included_in_hse06_ev": 0.43, "bonds_of_the_added_Co": "O at 1.95, O at 1.95, O at 2.08, O at 2.12 Å", "atoms_with_most_spin": [{"atom": "Co112", "spin": 2.21}, {"atom": "Hf32", "spin": -0.17, "from_the_added_atom_angstrom": 3.0, "bonds": "O at 1.94, O at 2.04, O at 2.07, O at 2.14, O at 2.25 Å"}], "other_minima": [{"uncorrected_energy_over_this_in_hse06_ev": -0.17, "unpaired_electrons": 4, "carriers": "some trapped elsewhere in the film"}, {"uncorrected_energy_over_this_in_hse06_ev": 0.14, "unpaired_electrons": 2}], "unpaired_electrons_tried_in_either_method": [0, 2, 4], "starts": {"HSE06": 3, "r²SCAN": 16}, "largest_force_ev_per_angstrom": 0.02, "relaxed_positions_of_atoms_that_moved_over_0.15_angstrom": {"Al19": [8.37, 5.75, 4.96], "Al21": [3.3, 4.14, 3.0], "O45": [5.43, 7.15, 4.92], "O46": [9.05, 5.57, 6.59], "O58": [9.4, 4.68, 4.05], "O65": [1.88, 5.16, 10.27], "O71": [7.89, 4.52, 1.21], "O86": [10.3, 5.53, 0.64], "O100": [9.17, 8.12, 1.16], "O110": [4.02, 4.32, 1.08], "Co112": [9.3, 5.58, 2.31]}}]}